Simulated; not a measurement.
{"formula": "Ba2NbVO6", "space_group": "I4/mmm", "property": "orbital make-up of the electronic states", "method": {"name": "r²SCAN+U (U = 1 eV on V), with Löwdin's projections of the states", "program": "our DFT code", "known_error": "In our tests on eleven compounds of Cr to Ni, VASP's U, which acts on other orbitals than our DFT code's, gave the d states 1 to 9 points more of the valence edge, in one made the lowest empty state another band's, and moved the d states' centre up by up to 0.4 eV and the anion's p down by up to 0.6 in the five where those were compared, while another choice of orbitals often changes a share by 10 to 60% of itself."}, "notes": ["Our DFT code projects the states on free atoms' orbitals, made orthogonal by Löwdin's method, and our own script averages over energy, so counts and shares are approximate.", "A shell's centre is the mean energy of the middle 80% of its filled states, over all its element's atoms, and its marks are the means around their 10% and 90% points. Its count includes its share of the bonds, so a formally empty shell has one too.", "What a shell has below the lowest energy that is counted, as in the 2s bands of N, O and F, is left out, so its count can be short.", "Energies are from the valence-band top, and states are counted down to −12 eV, or −17 for Ba 5p. A shell may have gaps between its marks, so its centre is a mean and needn't be a level. Weight in a distant band can pull a mark far out, and the centre too.", "The U lowers the filled states of the shell that it acts on and raises the empty ones, so these figures depend on its size.", "The shares of the highest filled and the lowest empty state are means over any states that are degenerate with them. Those within 0.3 eV can differ, since a flatter band nearby can outweigh that state.", "The rest of the states lies in shells that aren't named, such as most elements' outer s, or in no orbital, as between the atoms. Most metals' empty p shells aren't projected on, so their neighbours' counts and shares take in part of that weight.", "The empty d shell of Ba is projected on for the shares, and not for the counts.", "The d shell of Ba is wide enough to take in part of the neighbours' states, so its weight in the filled states can be too high.", "These states are calculated without spin–orbit coupling, which would split Ba 5p.", "The remaining notes are on the crystal's structure and ground state.", "In our tests on oxides, the gap in r²SCAN with a U missed measured ones by 0.5 eV on average, and was about as often too wide as too narrow.", "r²SCAN+U can choose the wrong magnetic order, or give one to a crystal that really has none."], "caution": "The crystal's structure or ground state is in some doubt; see the notes after the results.", "values": {"filled_shells": {"Ba 5p": {"electrons_per_atom": 5.9, "centre_eV": -11.66, "lower_mark_eV": -12.0, "upper_mark_eV": -9.9}, "Nb 4d": {"electrons_per_atom": 2.6, "centre_eV": -4.84, "lower_mark_eV": -6.1, "upper_mark_eV": -3.2}, "V 3d": {"electrons_per_atom": 3.1, "centre_eV": -2.23, "lower_mark_eV": -5.2, "upper_mark_eV": -0.1}, "O 2p": {"electrons_per_atom": 5.1, "centre_eV": -3.48, "lower_mark_eV": -5.5, "upper_mark_eV": -2.0}}, "shares_within_0.3_eV_of_the_valence_band_top_percent": {"V 3d": 70, "O 2p": 23, "Nb 4d": 4, "Ba 5d": 2, "the rest": 1}, "shares_within_0.3_eV_of_the_conduction_band_bottom_percent": {"V 3d": 65, "Nb 4d": 29, "O 2p": 4, "Ba 5d": 2, "the rest": 1}, "shares_of_the_highest_filled_state_percent": {"V 3d": 72, "O 2p": 24, "Ba 5d": 3, "the rest": 1}, "shares_of_the_lowest_empty_state_percent": {"V 3d": 65, "Nb 4d": 32, "Ba 5d": 3, "the rest": 1}}, "structure": {"cell": {"a": 5.687, "c": 8.216}, "sites": [["Ba", "4d", 0, 0.5, 0.25], ["Nb", "2a", 0, 0, 0], ["V", "2b", 0, 0, 0.5], ["O", "4e", 0, 0, 0.2429], ["O", "8h", 0.2498, 0.2498, 0]], "relaxed_in": "r²SCAN+U (U = 1 eV on V)", "starting_structure": "a calculated one from the Materials Project"}, "ground_state": {"method": "r²SCAN+U", "program": "our DFT code", "energy_above_hull_meV_per_atom": 0, "magnetic_order": "antiferromagnetic"}, "notes_on_the_results": {"notes": ["The highest energy at which Ba 5p holds most of the states is −11.31 eV, and the next band begins 4.85 eV above that.", "The remaining notes are on the crystal's structure and ground state.", "The lowest calculated mixture of competing phases rests on the fitted energy of V, with which that metal's compounds are usually off by 0.1 eV for each of its atoms, and seldom by over 0.3. Alloys and other metal-rich compounds of V are left out in r²SCAN+U, and one of them might lower the mixture.", "The electrons with a U may settle in several states, and this is the lowest that a search found in this cell."]}, "run_times": {"this_property": ["Our DFT code, r²SCAN+U single point with density of states, 2 runs (20 atoms, 100 k-points, 700-point k-mesh for the density of states, spin-polarised): 39 to 51 s each on 16 vCPUs (AMD EPYC).", "Of these, the runs added for the analysis of the shells (methods run: r²SCAN+U) used 10 vCPU-minutes.", "Of these, the runs added for the analysis of the band edges (methods run: r²SCAN+U) used 14 vCPU-minutes.", "A calculation may also rest on runs that weren't added for it."]}}